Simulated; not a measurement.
{"title": "Co-reactant's ligand exchange, on hydroxylated monoclinic HfO₂(-111), with 2.3 terminal OH and 2.3 bridging OH per nm²: first AlMe₃ monomer binds at O–H and loses Me as CH₄; and in this step H₂O replaces the grafted group's Me with OH, releasing CH₄", "sort": "co-reactant's ligand exchange", "process": "Steps of this sort occur in a co-reactant's half-cycle of atomic layer deposition. These molecules and this surface are one of many combinations that were calculated for comparison, and need not be a working process.", "equation": "O–AlMe₂* + H₂O → O–AlMe(OH)* + CH₄", "notation": "A star marks what is bound to the surface. The atoms before a grafted atom count the surface's hydrogens that its ligands have taken, and it may be bonded to more. Me is methyl.", "surface": "hydroxylated monoclinic HfO₂(-111), with 2.3 terminal OH and 2.3 bridging OH per nm², carrying the product of O–H* + AlMe₃ → O–AlMe₂* + CH₄. Its Al atom is bonded to one O and one OH of the face's own", "molecules": ["AlMe₃, trimethylaluminium (TMA)", "H₂O, water", "CH₄, methane"], "series": [{"series": "on several surfaces: first AlMe₃ monomer binds at X–H and loses Me as CH₄; and in this step H₂O replaces the grafted group's Me with OH, releasing CH₄", "what_changes": "the surface", "here": "hydroxylated monoclinic HfO₂(-111), with 2.3 terminal OH and 2.3 bridging OH per nm²"}, {"series": "on hydroxylated monoclinic HfO₂(-111), with 2.3 terminal OH and 2.3 bridging OH per nm²: first MMe₃ binds at O–H and loses Me as CH₄; and in this step H₂O replaces the grafted group's Me with OH, releasing CH₄", "what_changes": "the central atom M", "here": "Al"}, {"series": "on hydroxylated monoclinic HfO₂(-111), with 2.3 terminal OH and 2.3 bridging OH per nm²: first AlL₃ binds at O–H and loses L as HL; and in this step H₂O replaces the grafted group's L with OH, releasing HL", "what_changes": "the ligand L", "here": "Me"}, {"series": "on hydroxylated monoclinic HfO₂(-111), with 2.3 terminal OH and 2.3 bridging OH per nm²: first a precursor of Al binds at O–H and loses Me as CH₄; and in this step H₂O replaces the grafted group's Me with OH, releasing CH₄", "what_changes": "the rest of the precursor", "here": "AlMe₃ monomer"}], "method": {"slab": "The slab was cut from the bulk crystal, with 3 trilayers, of which the lowest is held. Water was split on it, at places that were sought with the learned potential PET-MAD and ranked in r²SCAN+rVV10. Its back has the same ending, which is held too. The cell has r²SCAN+rVV10's own lattice constants. A terminal OH can lean over to bridge two Hf at almost no change of energy, so an adsorbate can move it. On the like face of ZrO₂ every OH is bridging. For this record DFT relaxed all but the 45 held atoms of the slab's 134 (AlHf₃₆C₂H₁₇O₇₈), in a periodic cell of 11.87 by 12.09 Å at 114° (1.31 nm²) that is 27.5 Å high. Any DFT that went into making the slab beforehand, as for its lattice constants, was done in our DFT code, another plane-wave PAW code.", "dft": "Plane-wave PAW DFT in VASP 6.6.1, with a cutoff of 500 eV, the Γ point alone, Gaussian smearing of 0.01 eV and a dipole correction. Each gas is one molecule in a box, at the same cutoff. The PAW datasets are VASP's Al, C_GW_new, H_GW, Hf_sv_GW and O_GW_new, whose projectors are applied in real space on slabs. Structures were converged on r²SCAN+rVV10's own forces, to 0.03 eV/Å unless a doubt says otherwise, by our optimiser, in which a learned potential only chooses the next point. Each energy is then a single point from a fresh start, with its total moment held at a whole number. Where a closed shell on a slab had orbitals that polarise easily, or a narrow gap, a start with opposed moments was tried too, and a triplet if that won, if the gap was narrow or, in r²SCAN+rVV10, if one atom had filled and empty levels close together. A molecule with a small gap was tried at other total moments. Other methods began from r²SCAN+rVV10's moments, and on a slab kept an open shell's total. The lowest state is given, and that search can miss a lower one. The values in HSE06-D3(BJ), rev-vdW-DF2 and RPBE are such single points on r²SCAN+rVV10's structures, and not those methods' own minima or saddles. RPBE has no dispersion term, so can put a state that dispersion binds, as it does a large adsorbed molecule, far too high. Short launches in RPBE start each run, seed its spins, and print the charges of r²SCAN+rVV10's orbitals, which they then hold still. Their energies and forces, of which VASP can warn, aren't used.", "search": "Paths were searched with the potential PET-MAD (PET-MAD-S 1.6, learned from r²SCAN without spin), with D3(BJ) added. From 5 choices of reacting atoms it relaxed 197 poses with the bonds half made, tried to climb from 32 of them to saddles, and drove the bonds from 20 other starts, and found 38 paths, repeats included. The choices were of these sorts: at the grafted Al, with the molecule's hydrogen going straight to the Me; at the grafted Al, with the molecule's proton passed on by an OH bonded to one Hf; at the grafted Al, with the molecule's proton passed on by an OH bonded to one Al and one Hf. A second learned potential made 165 further searches for saddles and relaxed 200 poses of the adsorbed gas. The path that is given began as the second potential's proposal. 9 of the lowest paths were then tried in DFT. The record gives one that runs downhill from the gas if there is one, and otherwise the lowest, preferring those without side reactions. Each saddle has a negative curvature in DFT, and was followed down on both sides. A lower path, or another reaction altogether, may exist. Any barrier between the gas and the path's start wasn't searched for in DFT.", "zero_point_terms": "They are harmonic, from the vibrations of 16 atoms at and around the reacting bonds, with all the others held. Each is for r²SCAN+rVV10's own states, and needn't suit a method whose value is between others. DFT's are from central differences of 0.03 Å, which soften the turning of an X–H, so that a free H₂'s or HF's reads up to about 200i cm⁻¹. "}, "known_errors": ["This sort of step missed our check against measurements. Against 4 measured apparent activation energies, of silanes with silica's OH and of water with Al–CH₃, with zero-point terms added, r²SCAN+rVV10 was off by 0.27 eV on average (31% of their mean size), and too low in 2. On the same structures the error was 0.26 eV (30%) in HSE06-D3(BJ), 0.28 eV (33%) in rev-vdW-DF2, 0.48 eV (56%) in RPBE. Of 5 differences over 0.3 eV between those cases, r²SCAN+rVV10 had the right sign in 3, and was off by 0.45 eV (55%) on average. One reference was measured in supercritical CO₂, and one is our slope through two measured rates. No barrier of a metal precursor, or on a nitride, was checked. As a rough test of energies, one molecule's ligand exchanges in r²SCAN+rVV10 released this share of a whole cycle's measured heat, which includes the film's condensation: 72% for Al₂O₃. These checks, and any counts of repeated searches, are from calculations in our DFT code, another code. On our DFT code's structures for 81 cases, VASP's barriers and energies differed from that code's by a mean 0.016 eV in r²SCAN+rVV10 (1.4% of their mean size), by 0.009 eV or less in HSE06-D3(BJ) and RPBE (under 1%), and by 0.031 eV in rev-vdW-DF2 (3%). In the 38 quickest of 64 cases that were repeated whole, r²SCAN+rVV10's values differed by a median 0.013 eV (1%). But three of those searches ended with another path or site, and had values up to fourfold, or 1.5 eV, apart.", "In 97 random steps of this kind, searched with one potential, a second search with twice the tries found a path more than 0.1 eV lower, or one with no barrier, in 16, where barriers averaged 0.9 eV. Three slower ones hadn't ended, and neither search can find a mechanism that wasn't among its routes.", "In our DFT code, a finer k-mesh moved barriers and reaction energies by under 0.01 eV on average (under 1%), and by 0.17 eV at most.", "Energies are electronic ones, extrapolated to no smearing, with no zero-point, thermal or entropy terms and no spin–orbit coupling. They hold for this slab and coverage, and the slab's size wasn't varied for this case."], "doubts": ["Some of these results are doubtful; see the notes after them."], "reacting_bonds": {"site_and_mechanism": "at the grafted Al, with the molecule's hydrogen going straight to the Me", "bonds_to_form": ["H136–C127", "Al126–O135"], "bonds_to_break": ["O135–H136", "Al126–C127"], "bonds_free_to_break_or_stay": ["Hf108–C127"]}, "outcome": "One saddle was found on the path.", "values": [{"quantity": "barrier", "definition": "The energy of the saddle less that of the adsorbed complex. The path itself starts 0.65 eV above the latter, and no barrier between those two was calculated.", "eV": {"r²SCAN+rVV10": 0.99, "HSE06-D3(BJ)": 1.04, "rev-vdW-DF2": 0.94, "RPBE": 0.85}, "agreement": "The slab's 3 methods with dispersion span 0.10 eV, or 10% of r²SCAN+rVV10's value.", "zero_point_term_to_add_eV": {"r²SCAN+rVV10": -0.11}}, {"quantity": "saddle's energy from the gas", "definition": "The energy of the saddle less that of the reactants apart. It's negative where the saddle lies below the gas's level.", "eV": {"r²SCAN+rVV10": -0.46, "HSE06-D3(BJ)": -0.3, "rev-vdW-DF2": -0.34, "RPBE": 0.15}, "agreement": "The slab's 3 methods with dispersion agree on the sign, and span 0.16 eV, or 35% of r²SCAN+rVV10's value. RPBE, without dispersion, has the opposite sign to r²SCAN+rVV10.", "zero_point_term_to_add_eV": {"r²SCAN+rVV10": 0.01}}, {"quantity": "reverse barrier", "definition": "The energy of the saddle less that of the path's end.", "eV": {"r²SCAN+rVV10": 2.18, "HSE06-D3(BJ)": 2.18, "rev-vdW-DF2": 2.11, "RPBE": 2.14}, "agreement": "The slab's 3 methods with dispersion span 0.07 eV, or 3% of r²SCAN+rVV10's value.", "zero_point_term_to_add_eV": {"r²SCAN+rVV10": -0.1}}, {"quantity": "adsorption energy", "definition": "The energy of the adsorbed complex less that of the reactants apart. It's negative where the gas binds, before it reacts. Only places near the reacting sites were searched.", "eV": {"r²SCAN+rVV10": -1.44, "HSE06-D3(BJ)": -1.34, "rev-vdW-DF2": -1.28, "RPBE": -0.7}, "agreement": "The slab's 3 methods with dispersion agree on the sign, and span 0.16 eV, or 11% of r²SCAN+rVV10's value. RPBE, without dispersion, has the same sign as r²SCAN+rVV10.", "zero_point_term_to_add_eV": {"r²SCAN+rVV10": 0.12}}, {"quantity": "reaction energy", "definition": "The energy of the products apart less that of the reactants apart. It's negative where the step releases energy. The surface after was relaxed from this path's end, and may not be in its lowest form.", "eV": {"r²SCAN+rVV10": -2.34, "HSE06-D3(BJ)": -2.18, "rev-vdW-DF2": -2.23, "RPBE": -2.18}, "agreement": "The slab's 3 methods with dispersion agree on the sign, and span 0.16 eV, or 7% of r²SCAN+rVV10's value. RPBE, without dispersion, has the same sign as r²SCAN+rVV10.", "zero_point_term_to_add_eV": {"r²SCAN+rVV10": 0.08}}, {"quantity": "reaction energy before anything leaves", "definition": "The energy of the path's end less that of the reactants apart.", "eV": {"r²SCAN+rVV10": -2.64, "HSE06-D3(BJ)": -2.48, "rev-vdW-DF2": -2.45, "RPBE": -1.99}, "agreement": "The slab's 3 methods with dispersion agree on the sign, and span 0.19 eV, or 7% of r²SCAN+rVV10's value. RPBE, without dispersion, has the same sign as r²SCAN+rVV10.", "zero_point_term_to_add_eV": {"r²SCAN+rVV10": 0.11}}, {"quantity": "desorption energy of what leaves", "definition": "The energy of the products apart less that of the path's end. It includes the surface's relaxation afterwards, and no barrier to it was searched for.", "eV": {"r²SCAN+rVV10": 0.29, "HSE06-D3(BJ)": 0.3, "rev-vdW-DF2": 0.22, "RPBE": -0.19}, "agreement": "The slab's 3 methods with dispersion agree on the sign, and span 0.08 eV, or 28% of r²SCAN+rVV10's value. RPBE, without dispersion, has the opposite sign to r²SCAN+rVV10.", "zero_point_term_to_add_eV": {"r²SCAN+rVV10": -0.03}}], "rate_constants": {"about": "log₁₀ of rates in s⁻¹ over one saddle at one site, by harmonic transition-state theory. Each takes its method's energies, and r²SCAN+rVV10's quantum vibrations of the atoms that the zero-point terms cover, with those under 50 cm⁻¹ raised to that. The spread is that of the methods with dispersion. It isn't the whole error, since tunnelling, other paths, anharmonic motion and the other atoms' entropy are left out. None is given where a barrier is too low for the theory, or from a molecule that the method binds by under 3kT. They haven't been checked against measurements, and aren't rates of growth or etching.", "tables": [{"of": "From the gas over the saddle. It's for a free site and an ideal gas at 1 Torr, and holds while adsorbed molecules mostly desorb again. None is given where they would mostly fill the site.", "rates": [{"celsius": 300, "log10_per_second": {"r²SCAN+rVV10": null, "HSE06-D3(BJ)": 4.8, "rev-vdW-DF2": null, "RPBE": 0.8}}, {"celsius": 400, "log10_per_second": {"r²SCAN+rVV10": null, "HSE06-D3(BJ)": 4.4, "rev-vdW-DF2": 4.7, "RPBE": 1.0}}]}, {"of": "From the adsorbed complex over the saddle. The molecule can desorb instead, so this doesn't rank gases by how readily they react.", "rates": [{"celsius": 100, "log10_per_second": {"r²SCAN+rVV10": 1.0, "HSE06-D3(BJ)": 0.3, "rev-vdW-DF2": 1.7, "RPBE": 2.8}, "spread_in_decades": 1.4}, {"celsius": 200, "log10_per_second": {"r²SCAN+rVV10": 3.6, "HSE06-D3(BJ)": 3.1, "rev-vdW-DF2": 4.1, "RPBE": 5.0}, "spread_in_decades": 1.0}, {"celsius": 300, "log10_per_second": {"r²SCAN+rVV10": 5.3, "HSE06-D3(BJ)": 4.8, "rev-vdW-DF2": 5.7, "RPBE": 6.5}, "spread_in_decades": 0.9}, {"celsius": 400, "log10_per_second": {"r²SCAN+rVV10": 6.5, "HSE06-D3(BJ)": 6.1, "rev-vdW-DF2": 6.8, "RPBE": 7.5}, "spread_in_decades": 0.7}]}, {"of": "Backwards from the path's end over the saddle. The molecule can desorb instead, so this doesn't rank gases by how readily they react.", "rates": [{"celsius": 100, "log10_per_second": {"r²SCAN+rVV10": -16.8, "HSE06-D3(BJ)": -16.8, "rev-vdW-DF2": -15.9, "RPBE": null}, "spread_in_decades": 0.9}, {"celsius": 200, "log10_per_second": {"r²SCAN+rVV10": -11.0, "HSE06-D3(BJ)": -10.9, "rev-vdW-DF2": -10.2, "RPBE": null}, "spread_in_decades": 0.8}, {"celsius": 300, "log10_per_second": {"r²SCAN+rVV10": -7.1, "HSE06-D3(BJ)": -7.1, "rev-vdW-DF2": -6.5, "RPBE": null}, "spread_in_decades": 0.6}, {"celsius": 400, "log10_per_second": {"r²SCAN+rVV10": -4.4, "HSE06-D3(BJ)": -4.4, "rev-vdW-DF2": -3.9, "RPBE": null}, "spread_in_decades": 0.5}]}]}, "notes": ["A separate search over sites and conformers found no product of this equation alone that lies more than 0.05 eV below this path's.", "HSE06-D3(BJ)'s exact exchange is on VASP's coarser grid (PRECFOCK = Fast). "], "states": {"about": "All of these are r²SCAN+rVV10's, unless a key names another method. An atom's number is its place in the cell, and a bonded neighbour is any atom within about 1.3 times the sum of the covalent radii, which at a saddle can be a mere contact. Energies count from the surface before the step, with any arriving gas far away. An imaginary wavenumber is from DFT's curvature along a direction that the optimiser's model gave, so its size is roughly a lower limit. Stiff vibrations are the harmonic ones above 1300 cm⁻¹, of the atoms around the reacting bonds alone. A slab's gap and edges are those of the whole thin slab at its k-points, surface states and underside included, so they aren't the material's own. Where a molecule has no bound empty level, its LUMO is a state of its box. The dipole is the whole cell's, and is positive where its positive end is on top. Bader's charges are from VASP's smooth valence density, in basins that critic2 found, and in tests lay up to 0.23 e from those of our DFT code (about 6% of Si's, and 10% of H's). ", "in_order": [{"state": "the surface before the step", "is": "a minimum", "lengths_Å": {"Al126–C127": 2.02, "Hf108–C127": 2.84}, "bonded_neighbours_Å": {"Hf108": "O82 2.03, O95 2.07, O115 2.12, O110 2.16, O87 2.16, O113 2.25, C127 2.84", "Al126": "O115 1.77, O121 1.84, C131 1.95, C127 2.02", "C127": "H130 1.09, H128 1.10, H129 1.11, Al126 2.02, Hf108 2.84"}, "bader_charges_e": {"Hf108": 2.65, "Al126": 2.38, "C127": -0.67}, "gap_eV": {"r²SCAN+rVV10": 4.37, "HSE06-D3(BJ)": 5.36}, "band_edges_from_the_vacuum_eV": {"r²SCAN+rVV10": {"highest_filled": -6.57, "lowest_empty": -2.2}, "HSE06-D3(BJ)": {"highest_filled": -7.18, "lowest_empty": -1.82}}, "dipole_e_Å": -0.01}, {"state": "the arriving gas", "is": "a molecule of H₂O", "lengths_Å": {"O135–H136": 0.96}, "stiff_vibrations_per_cm": [1629, 3778, 3882], "bonded_neighbours_Å": {"O135": "H136 0.96, H137 0.96", "H136": "O135 0.96"}, "bader_charges_e": {"O135": -1.25, "H136": 0.62}, "homo_lumo_gap_eV": {"r²SCAN+rVV10": 7.19, "HSE06-D3(BJ)": 7.95}}, {"state": "the adsorbed complex", "is": "a minimum off the path, the lowest that was found with the gas whole, which may lie at another site", "energy_eV": -1.44, "lengths_Å": {"O135–H136": 0.97, "O135–Hf102": 2.27, "H137–O122": 1.62}, "bonded_neighbours_Å": {"Hf102": "O81 2.05, O104 2.11, O114 2.13, O96 2.15, O110 2.16, O90 2.24, O135 2.27", "O122": "H124 0.96, Hf98 2.09", "O135": "H136 0.97, H137 1.01, Hf102 2.27", "H136": "O135 0.97", "H137": "O135 1.01"}, "bader_charges_e": {"Hf102": 2.67, "O122": -1.32, "O135": -1.33, "H136": 0.66, "H137": 0.68, "sum over the atoms from the gas": 0.02}, "gap_eV": {"r²SCAN+rVV10": 4.43, "HSE06-D3(BJ)": 5.4}, "dipole_e_Å": 0.07, "other_bonds_since_the_reactants": "Hf102–O135 formed"}, {"state": "the path's start", "is": "a minimum", "energy_eV": -0.79, "lengths_Å": {"H136–C127": 1.91, "Al126–O135": 3.35, "O135–H136": 0.98, "Al126–C127": 2.0, "Hf108–C127": 3.92}, "other_bonds_since_the_reactants": "Hf108–O135 formed"}, {"state": "the saddle", "is": "a saddle", "energy_eV": -0.46, "lengths_Å": {"H136–C127": 1.34, "Al126–O135": 3.07, "O135–H136": 1.29, "Al126–C127": 2.15, "Hf108–C127": 3.96}, "angles_deg": {"O135–H136–C127": 164, "Al126–C127–H136": 72, "Hf108–C127–H136": 23, "H136–O135–Al126": 35, "C127–Al126–O135": 57}, "imaginary_wavenumber_per_cm": 937, "bonded_neighbours_Å": {"Hf108": "O95 2.08, O82 2.08, O135 2.12, O87 2.14, O115 2.19, O110 2.23, O113 2.23", "Al126": "O115 1.75, O121 1.81, C131 1.95, C127 2.15", "C127": "H129 1.09, H130 1.09, H128 1.10, H136 1.34, Al126 2.15", "O135": "H137 0.97, Hf108 2.12", "H136": "C127 1.34"}, "bader_charges_e": {"Hf108": 2.68, "Al126": 2.39, "C127": -0.56, "O135": -1.26, "H136": 0.42}, "gap_eV": {"r²SCAN+rVV10": 4.74, "HSE06-D3(BJ)": 5.78}, "dipole_e_Å": 0.25, "other_bonds_since_the_reactants": "Hf108–O135 formed"}, {"state": "the path's end", "is": "a minimum", "energy_eV": -2.64, "lengths_Å": {"H136–C127": 1.09, "Al126–O135": 1.81, "O135–H136": 3.09, "Al126–C127": 4.0, "Hf108–C127": 4.85}, "bonded_neighbours_Å": {"Hf108": "O82 2.07, O95 2.08, O110 2.16, O87 2.16, O115 2.17, O135 2.21, O113 2.28", "Al126": "O115 1.75, O135 1.81, O121 1.83, C131 1.94", "C127": "H130 1.09, H129 1.09, H128 1.09, H136 1.09", "O135": "H137 0.96, Al126 1.81, Hf108 2.21", "H136": "C127 1.09"}, "bader_charges_e": {"Hf108": 2.68, "Al126": 2.42, "C127": 0.02, "O135": -1.43, "H136": -0.06}, "gap_eV": {"r²SCAN+rVV10": 4.83, "HSE06-D3(BJ)": 5.91}, "dipole_e_Å": 0.18, "other_bonds_since_the_reactants": "Hf108–O135 formed"}, {"state": "the surface after the step", "is": "a minimum", "lengths_Å": {"Al126–O135": 1.81}, "stiff_vibrations_per_cm": [1440, 1442, 3004, 3078, 3084, 3753, 3820], "bonded_neighbours_Å": {"Hf108": "O82 2.07, O95 2.08, O87 2.16, O110 2.16, O115 2.17, O135 2.21, O113 2.29", "Al126": "O115 1.75, O135 1.81, O121 1.83, C131 1.94", "O135": "H137 0.96, Al126 1.81, Hf108 2.21"}, "bader_charges_e": {"Hf108": 2.68, "Al126": 2.42, "O135": -1.43}, "gap_eV": {"r²SCAN+rVV10": 4.83, "HSE06-D3(BJ)": 5.92}, "band_edges_from_the_vacuum_eV": {"r²SCAN+rVV10": {"highest_filled": -6.84, "lowest_empty": -2.01}, "HSE06-D3(BJ)": {"highest_filled": -7.57, "lowest_empty": -1.65}}, "dipole_e_Å": 0.13, "other_bonds_since_the_reactants": "Hf108–O135 formed"}, {"state": "the leaving gas", "is": "a molecule of CH₄", "lengths_Å": {"H136–C127": 1.09}, "bonded_neighbours_Å": {"C127": "H136 1.09, H130 1.09, H129 1.09, H128 1.09", "H136": "C127 1.09"}, "bader_charges_e": {"C127": 0.04, "H136": 0.01}, "homo_lumo_gap_eV": {"r²SCAN+rVV10": 9.67, "HSE06-D3(BJ)": 10.16}}]}, "structures": {"about": "Positions in Å of the reacting groups and the atoms that hold them, with the vacuum along +z. The slab is periodic in its plane, so two bonded atoms may be printed a cell apart. The minima and saddles are r²SCAN+rVV10's.", "the path's start": "O82 5.98 6.24 13.61; O87 3.21 7.20 13.96; O95 6.28 8.78 14.86; Hf108 5.00 7.19 15.13; O110 4.04 5.15 15.34; O113 3.92 9.10 15.53; O115 6.72 6.40 16.12; O121 8.19 8.73 16.80; Al126 7.40 7.25 17.55; C127 6.07 8.10 18.79; H128 6.77 8.66 19.43; H129 5.52 7.47 19.50; H130 5.39 8.86 18.40; C131 8.77 6.25 18.54; O135 4.09 6.84 17.17; H136 4.67 7.17 17.88; H137 4.20 5.87 17.09", "the saddle": "O82 5.99 6.23 13.62; O87 3.20 7.21 13.96; O95 6.28 8.77 14.92; Hf108 4.96 7.18 15.16; O110 4.04 5.16 15.31; O113 3.91 9.11 15.52; O115 6.77 6.37 16.11; O121 8.20 8.69 16.83; Al126 7.43 7.20 17.50; C127 6.04 8.10 18.87; H128 6.96 8.68 19.00; H129 5.91 7.48 19.76; H130 5.26 8.87 18.87; C131 8.59 6.20 18.71; O135 4.38 6.99 17.19; H136 5.34 7.49 17.91; H137 4.43 6.04 17.33", "the path's end": "O82 5.99 6.23 13.60; O87 3.20 7.21 13.96; O95 6.25 8.76 14.81; Hf108 5.00 7.14 15.16; O110 4.05 5.21 15.39; O113 3.88 9.09 15.55; O115 6.80 6.28 16.03; O121 7.96 8.72 16.84; Al126 6.98 7.30 17.44; C127 5.48 10.94 18.14; H128 6.25 11.15 17.40; H129 5.83 10.17 18.83; H130 5.27 11.85 18.70; C131 7.71 6.68 19.13; O135 5.21 7.60 17.32; H136 4.55 10.60 17.67; H137 4.71 8.39 17.57"}, "notes_on_the_results": {"doubts": ["The path's start lies 0.65 eV above the adsorbed complex. No path up to it was converged, so a higher saddle may lie there. Or a much easier way may start from that complex.", "In the adsorbed complex, from which the barrier counts, the gas is bonded to Hf102 and not to the reacting site. It binds there by 1.44 eV in r²SCAN+rVV10, so much of that value may be its release, and not the reaction's own barrier."]}, "run_times": ["search for the lowest product with the learned potential PET-MAD and D3(BJ), 2 runs (137 to 139 atoms): 373 to 908 s each on 16 vCPUs (AMD EPYC, Intel Xeon).", "first guesses at the step's saddles with the learned potential PET-MAD and D3(BJ), 2 runs (137 to 139 atoms): 669 to 708 s each on 16 vCPUs (AMD EPYC).", "relaxations with a learned potential, and not DFT, 3 runs (132 to 137 atoms): 49 to 60 s each on one shared H100.", "checks of the proposed structures with the learned potential PET-MAD and D3(BJ), 3 runs (137 to 139 atoms): 66 to 291 s each on 8 vCPUs (AMD EPYC, Intel Xeon).", "r²SCAN+rVV10 relaxation in VASP, with the learned potential PET-MAD choosing the steps (126 atoms): 1,140 s on 16 vCPUs (Intel Xeon).", "r²SCAN+rVV10 single point in VASP, after a rough start in RPBE, 18 runs (126 to 137 atoms): 324 to 1,264 s each on 32 vCPUs (AMD EPYC, Intel Xeon).", "r²SCAN+rVV10 relaxation of a molecule in VASP, with the learned potential PET-MAD choosing the steps, 4 runs (3 to 13 atoms): 79 to 1,055 s each on 8 vCPUs (AMD EPYC, Intel Xeon).", "r²SCAN+rVV10 single point of a molecule in VASP, after a rough start in RPBE, 4 runs (3 to 13 atoms): 86 to 161 s each on 8 vCPUs (AMD EPYC, Intel Xeon).", "r²SCAN+rVV10 relaxation in VASP, with the learned potential PET-MAD choosing the steps, 14 runs (132 to 137 atoms): 478 to 3,259 s each on 32 vCPUs (AMD EPYC, Intel Xeon).", "search for the step's paths with the learned potential PET-MAD and D3(BJ) (137 atoms): 6,713 s on 16 vCPUs (AMD EPYC).", "searches for saddles and their ends with a learned potential, and not DFT, 3 runs (137 atoms): 16 to 873 s each on one shared H100.", "turning groups about their bonds, with no energies: 3 s on 4 vCPUs (Intel Xeon).", "r²SCAN+rVV10 search for saddles and their ends in VASP, with the learned potential PET-MAD choosing the steps (137 atoms): 12,881 s on 32 vCPUs (AMD EPYC).", "rev-vdW-DF2 single point of a molecule in VASP, after a rough start in RPBE, 2 runs (3 to 5 atoms): 31 to 66 s each on 8 vCPUs (AMD EPYC).", "RPBE single point of a molecule in VASP, after a rough start in RPBE, 2 runs (3 to 5 atoms): 17 to 21 s each on 8 vCPUs (AMD EPYC).", "HSE06-D3(BJ) single point of a molecule in VASP, after a rough start in RPBE, 2 runs (3 to 5 atoms): 25 to 38 s each on 8 vCPUs (AMD EPYC).", "rev-vdW-DF2 single point in VASP, after a rough start in RPBE, 5 runs (132 to 137 atoms): 397 to 1,070 s each on 16 vCPUs (AMD EPYC, Intel Xeon).", "RPBE single point in VASP, after a rough start in RPBE, 5 runs (132 to 137 atoms): 330 to 869 s each on 16 vCPUs (AMD EPYC, Intel Xeon).", "HSE06-D3(BJ) single point in VASP, after a rough start in RPBE, 5 runs (132 to 137 atoms): 1,302 to 4,027 s each on 32 vCPUs (AMD EPYC, Intel Xeon).", "r²SCAN+rVV10 force constants by finite differences in VASP, 5 runs (132 to 137 atoms): 7,515 to 14,241 s each on 32 vCPUs (AMD EPYC, Intel Xeon).", "r²SCAN+rVV10 force constants by finite differences in VASP, 2 runs (3 to 5 atoms): 363 to 1,140 s each on 8 vCPUs (AMD EPYC)."]}